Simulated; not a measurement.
{"formula": "C11H15CrN2O10", "space_group": "C2/c", "property": "electric field gradients and quadrupole couplings", "method": {"name": "r²SCAN+rVV10", "program": "dft", "known_error": "In our tests on 74 crystals, none a known magnet or with a U, 83 quadrupole couplings lay typically 10% from the measured ones, but small ones can be far off, and in four salts with nearly degenerate d orbitals Fe's Mössbauer splittings were mostly 1.6 to 3 times too large."}, "notes": ["The gradients are for atoms at rest. Vzz is the tensor's principal value of largest size. A coupling is the size of eQVzz/h, for the isotope's tabulated quadrupole moment Q (Stone, IAEA, INDC(NDS)-0833, 2021). A site's number counts its element's sites in the structure's order.", "The gradients are those of the magnetic state, whose order, uneven filling of the orbitals or slight distortion can give a site a gradient or an asymmetry that the structure's symmetry forbids. Where it makes a site's atoms differ, the largest is given. An NQR line leaves out the hyperfine field of that order, which would split it.", "Our tests had no ²H, and no ¹⁴N in a molecule. Where water or a CH₃, NH₃ or NH₄ group turns, a measured coupling is an average, and can be far smaller.", "The remaining notes are on the crystal's structure and ground state.", "Without a U, the gap in r²SCAN+rVV10 of a compound with moments on an open d shell can be several times too narrow.", "r²SCAN+rVV10 can choose the wrong magnetic order, or give one to a crystal that really has none."], "caution": "Some of these results are doubtful; see the notes after them.", "values": {"sites": {"N1": {"Vzz_1e21_V_per_m2": -2.98, "asymmetry": 0.82, "Vzz_axis": "at 90° to the line to its nearest atom, an H", "isotope": "14N", "quadrupole_coupling_size_MHz": 1.47, "highest_NQR_line_MHz": 1.41}, "N2": {"Vzz_1e21_V_per_m2": -9.2, "asymmetry": 0.04, "Vzz_axis": "at 90° to its shortest bond (to C)", "isotope": "14N", "quadrupole_coupling_size_MHz": 4.55, "highest_NQR_line_MHz": 3.46}, "H1": {"Vzz_1e21_V_per_m2": 3.03, "asymmetry": 0.1, "isotope": "2H", "quadrupole_coupling_size_MHz": 0.209, "highest_NQR_line_MHz": 0.162}, "H2": {"Vzz_1e21_V_per_m2": 3.12, "asymmetry": 0.11, "isotope": "2H", "quadrupole_coupling_size_MHz": 0.215, "highest_NQR_line_MHz": 0.168}, "H3": {"Vzz_1e21_V_per_m2": 2.74, "asymmetry": 0.09, "isotope": "2H", "quadrupole_coupling_size_MHz": 0.189, "highest_NQR_line_MHz": 0.146}, "H4": {"Vzz_1e21_V_per_m2": 2.71, "asymmetry": 0.05, "isotope": "2H", "quadrupole_coupling_size_MHz": 0.187, "highest_NQR_line_MHz": 0.142}, "H5": {"Vzz_1e21_V_per_m2": 2.84, "asymmetry": 0.07, "isotope": "2H", "quadrupole_coupling_size_MHz": 0.196, "highest_NQR_line_MHz": 0.15}, "H6": {"Vzz_1e21_V_per_m2": 2.78, "asymmetry": 0.13, "isotope": "2H", "quadrupole_coupling_size_MHz": 0.192, "highest_NQR_line_MHz": 0.15}, "H7": {"Vzz_1e21_V_per_m2": 2.82, "asymmetry": 0.09, "isotope": "2H", "quadrupole_coupling_size_MHz": 0.195, "highest_NQR_line_MHz": 0.151}, "H8": {"Vzz_1e21_V_per_m2": 2.72, "asymmetry": 0.07, "isotope": "2H", "quadrupole_coupling_size_MHz": 0.188, "highest_NQR_line_MHz": 0.144}, "Cr": {"Vzz_1e21_V_per_m2": -2.51, "asymmetry": 0.95, "isotope": "53Cr", "quadrupole_coupling_size_MHz": 9.1, "highest_NQR_line_MHz": 5.19}, "C1": {"Vzz_1e21_V_per_m2": 2.93, "asymmetry": 0.86}, "C2": {"Vzz_1e21_V_per_m2": 3.56, "asymmetry": 0.45}, "C3": {"Vzz_1e21_V_per_m2": 3.56, "asymmetry": 0.37}, "C4": {"Vzz_1e21_V_per_m2": -3.33, "asymmetry": 0.74}, "C5": {"Vzz_1e21_V_per_m2": 2.03, "asymmetry": 0.55}, "C6": {"Vzz_1e21_V_per_m2": 3.24, "asymmetry": 0.17}, "O1": {"Vzz_1e21_V_per_m2": -11.9, "asymmetry": 0.69, "isotope": "17O", "quadrupole_coupling_size_MHz": 7.34, "highest_NQR_line_MHz": 2.04}, "O2": {"Vzz_1e21_V_per_m2": 10.1, "asymmetry": 0.82, "isotope": "17O", "quadrupole_coupling_size_MHz": 6.24, "highest_NQR_line_MHz": 1.7}, "O3": {"Vzz_1e21_V_per_m2": 9.7, "asymmetry": 0.99, "isotope": "17O", "quadrupole_coupling_size_MHz": 6.01, "highest_NQR_line_MHz": 1.59}, "O4": {"Vzz_1e21_V_per_m2": -14.1, "asymmetry": 0.27, "isotope": "17O", "quadrupole_coupling_size_MHz": 8.73, "highest_NQR_line_MHz": 2.58}, "O5": {"Vzz_1e21_V_per_m2": -12.6, "asymmetry": 0.38, "isotope": "17O", "quadrupole_coupling_size_MHz": 7.77, "highest_NQR_line_MHz": 2.27}}}, "structure": {"cell": {"a": 11.419, "b": 20.427, "c": 7.003, "beta": 120.97}, "sites": [["N", "4e", 0, 0.0451, 0.25], ["N", "4e", 0, 0.8441, 0.25], ["H", "4e", 0, 0.0951, 0.25], ["H", "8f", 0.1014, 0.3904, 0.6494], ["H", "8f", 0.0944, 0.2434, 0.7553], ["H", "8f", 0.1518, 0.1749, 0.671], ["H", "8f", 0.1964, 0.042, 0.3058], ["H", "8f", 0.2064, 0.3399, 0.6441], ["H", "8f", 0.2076, 0.0773, 0.8118], ["H", "8f", 0.2055, 0.1853, 0.9548], ["Cr", "4e", 0, 0.3498, 0.25], ["C", "4e", 0, 0.9097, 0.25], ["C", "8f", 0.0656, 0.4795, 0.2435], ["C", "8f", 0.0708, 0.2202, 0.2591], ["C", "8f", 0.1115, 0.0127, 0.2828], ["C", "8f", 0.1155, 0.054, 0.7851], ["C", "8f", 0.1193, 0.1916, 0.7846], ["O", "8f", 0.1076, 0.3484, 0.585], ["O", "8f", 0.1112, 0.4217, 0.2452], ["O", "8f", 0.117, 0.277, 0.2594], ["O", "8f", 0.1181, 0.4694, 0.7321], ["O", "8f", 0.1276, 0.1675, 0.2714]], "relaxed_in": "r²SCAN+rVV10", "starting_structure": "a measured one from the Crystallography Open Database"}, "ground_state": {"method": "r²SCAN+rVV10", "program": "dft", "energy_above_hull_meV_per_atom": 149, "magnetic_order": "antiferromagnetic", "kind_of_order_is_decided_in_this_method": false}, "notes_on_the_results": {"notes": ["By Löwdin's projections, N1's p orbital along the axis of Vzz holds 1.44 electrons, and the two across it 1.26 each on average; N2's p orbital along the axis of Vzz holds 1.57 electrons, and the two across it 1.17 each on average. These counts move charge from anions to cations, so they compare only between sites with like neighbours, and to about 0.03 electron. In our tests such counts followed large changes of a gradient, but not always those of about 10%.", "Where the asymmetry is near 1, Vzz's sign and axis say little.", "The remaining notes are on the crystal's structure and ground state.", "Its volume ends 6% smaller than in the measured structure from which it began. The calculation leaves out thermal and zero-point expansion.", "The magnetic order is undecided, since the lowest states are too close to rank with confidence.", "The gap depends on the order: in r²SCAN+rVV10 and on the same k-points, another state, with a net moment of 3.0 μB per formula unit, has a gap that is 0.05 eV narrower."]}, "run_times": {"this_property": ["r²SCAN+rVV10 single point with electric field gradients (78 atoms, 63 k-points, spin-polarised): 4.3 min on 16 vCPUs (Intel Xeon).", "r²SCAN+rVV10 single point (78 atoms, 63 k-points, spin-polarised): 81 s on 16 vCPUs (AMD EPYC).", "Together these used 91 vCPU-minutes."]}}